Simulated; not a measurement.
{"step": "N2H4* → NH2NH* + H*", "covered_by": "acac*, 3 in the cell, or 1.8 a nm²", "abbreviations": {"acac": "acetylacetonate, C5H7O2"}, "face": "Mo(321)", "about": "Part of a network of reactions for the thermal atomic layer deposition of Mo on itself. The slab was cut from the crystal at rev-vdW-DF2's lattice (a = 3.149 Å), and is 8.2 Å thick, with its lowest 45% of atoms held. It has narrow (110) terraces, between close-packed steps. In rev-vdW-DF2's tests of this slab with Cl, CO and an adatom, a finer k-mesh than the energies' moved an energy of adsorption by up to 0.02 eV (0.9%), a wider cell (where the site was the same) by 0.010 eV (0.5%), and more held layers by 0.007 eV (0.4%), where the percentages are of those energies' mean size.", "method": "Plane-wave PAW DFT in our DFT code. rev-vdW-DF2 made the structures and vibrations, from starts that learned potentials proposed, and r²SCAN+rVV10, optB88-vdW and RPBE are single points on those structures. optB88-vdW is close kin to rev-vdW-DF2, so their agreement shows little. RPBE has no dispersion, so it binds large fragments too weakly, to the slab and to each other. A star marks what is adsorbed. Energies are electronic, with no zero-point energy unless they say so. PET-MAD ran with D3 dispersion. The slab is Mo99, with its lowest 45 atoms held, in a cell of 1.67 nm² by 27.5 Å, with a dipole correction. Its k-mesh is 2×2 shifted for structures and 2×2 shifted for energies, which are extrapolated from a Gaussian smearing of 0.2 eV. Each energy had a search for lower electronic states. rev-vdW-DF2's also tested for a magnet, and the other methods have spin only where it found one. In a bond or a structure the slab's atoms are marked (s) and the layer's (l), and z is from the slab's highest atom under the layer alone. Atoms count as bonded within 1.22 times the sum of their covalent radii plus 0.1 Å, and hollows of different stacking aren't told apart. Wavenumbers are with the slab held still, so by the reduced mass the stretch of a bond to one of its atoms is too low, by up to about half where that atom is much the lighter. The layer is held still too, so the stretch of a heavy atom's bond to one of its light atoms can be several times too low. The layer's copies are spectators, and whatever the equation names is added to them. Every structure has that same count, which stay whole on the slab but are arranged anew, and its energy is taken against the layer alone, as its own search arranged it, which needn't be the lowest way. What is added can squeeze the spectators into the rest of a small cell, which can cost more than on a wide face at this coverage. Only a metal atom that is added, bare or in a complex, may bond to spectators, and not if one of its ligands is their like. Any other bond to one counts as another species, and so as another step. Whether such a layer would form, or last at a process's temperature, isn't tested here. Each reactant and product is at its lowest found, in a cell of its own with the whole layer.", "the_layer_alone_in_rev-vdW-DF2": {"copies_by_their_bonds": {"C to 1 Mo; C to 2 Mo (×2); O to 2 Mo (×2)": 2, "O to 2 Mo (×2)": 1}}, "search": "The learned potential PET-MAD began 18 scans and 40 guesses with the bonds half made, tried tops in 64 further arrangements of the spectators, and refined the lowest. DFT tried 3 of its lowest paths, and a lower one may exist. Moves between sites, of the spectators too, are taken to be faster than the step.", "known_errors": ["Against 15 barriers of small molecules on Ru, Rh, Ir and NiAl, derived from measurements (three are those of functionals that match molecular beams, one of them RPBE), the mean absolute error was 0.41 eV (46% of the mean size) in rev-vdW-DF2, 0.50 (55%) in r²SCAN+rVV10, 0.35 (39%) in optB88-vdW and 0.16 (18%) in RPBE. On average rev-vdW-DF2 put the 7 from the gas 0.56 eV (77%) too low, the 5 splittings on the surface 0.29 eV (31%) too low and the 3 recombinations 0.28 eV (22%) too high. In rev-vdW-DF2, 29 differences between them of over 0.2 eV (0.87 on average) were 58% off, and 86% had the right sign. So rev-vdW-DF2 missed our pass mark (0.2 eV and 25%, with differences under 50% off and 85% right in sign). RPBE met it. Trends between faces are barely tested. No measured case had a halogen, a precursor or a large ligand, or was on Mo or a silicide.", "That check is of clean faces. Among spectators only two values were checked, water's binding among O on Ru and CO's barrier to burning among O on Rh (with 0.44 of a layer, against the measured 0.5), and the mean absolute error was 0.18 eV (20% of the mean size) in rev-vdW-DF2, 0.33 (37%) in r²SCAN+rVV10, 0.18 (21%) in optB88-vdW and 0.27 (30%) in RPBE. These are too few for a pass.", "A lower arrangement may exist. A fragment that is no step's reactant has seldom had such a start.", "Of 161 random states and tops on covered faces, a search twice as long from another seed found one lower by over 0.1 eV for 29 (18%), by 1.12 eV at most, and only a higher one for 25. It found one for 1 of the 2 that had none.", "In 14 random cases with no spin in the narrower cells, VASP's r²SCAN+rVV10 gave the saddles' heights over their two ends within 0.008 eV of this program's on average (1.0% of their mean size), and 0.04 eV at worst."], "outcome": "The top is a saddle that was converged on DFT's forces, with a negative curvature along its mode. DFT relaxations from its two sides gave the structures before and after it. Those could stop at 0.05 eV/Å, so either may be a shelf and no true minimum.", "top_above_the_reactants_eV": {"covered": {"rev-vdW-DF2": 0.51, "r²SCAN+rVV10": 0.53, "optB88-vdW": 0.58, "RPBE": 0.66, "range": "0.15 eV, 26% of their mean size (0.07 eV without RPBE)"}, "clean": {"rev-vdW-DF2": 0.6, "r²SCAN+rVV10": 0.65, "optB88-vdW": 0.66, "RPBE": 0.81}}, "top_above_the_free_molecule_eV": {"covered": {"rev-vdW-DF2": -1.24, "r²SCAN+rVV10": -1.39, "optB88-vdW": -1.17, "RPBE": -0.21, "range": "1.18 eV, 118% of their mean size (0.22 eV without RPBE)", "signs": "agree"}, "clean": {"rev-vdW-DF2": -1.28, "r²SCAN+rVV10": -1.41, "optB88-vdW": -1.2, "RPBE": -0.33}}, "top_above_the_products_eV": {"covered": {"rev-vdW-DF2": 1.78, "r²SCAN+rVV10": 1.96, "optB88-vdW": 1.69}, "clean": {"rev-vdW-DF2": 1.73, "r²SCAN+rVV10": 1.89, "optB88-vdW": 1.8, "RPBE": 1.84}}, "reaction_energy_eV": {"covered": {"r²SCAN+rVV10": -1.44, "optB88-vdW": -1.11, "RPBE": -0.61, "signs": "agree"}, "clean": {"rev-vdW-DF2": -1.14, "r²SCAN+rVV10": -1.24, "optB88-vdW": -1.15, "RPBE": -1.03}}, "rise_of_the_top_from_the_clean_face_eV": {"rev-vdW-DF2": 0.03, "r²SCAN+rVV10": 0.02, "optB88-vdW": 0.03, "RPBE": 0.12, "range": "0.10 eV, of values near zero (0.01 eV without RPBE)", "signs": "too near zero to tell"}, "rates": {"about": "By transition-state theory, at kT/h over the highest in free energy of the top and the two sides, with no tunnelling, diffusion or count of equivalent paths. Where two fragments meet, a constant is per site, and is to be multiplied by both coverages. The adsorbate's atoms vibrate harmonically on a rigid slab, with imaginary modes and those under 50 cm⁻¹ raised to that, which understates the entropy of what is loosely bound. They leave out the layer's own vibrations and the entropy of its arrangements.", "°C": [200, 300, 400], "forward": {"rev-vdW-DF2_zero_point_change_to_the_top_eV": -0.19, "rev-vdW-DF2_prefactor_over_the_top_at_300_°C_per_s": "3.1e+12", "log10_rate_constant_per_s": {"rev-vdW-DF2": [9.0, 9.6, 10.1], "r²SCAN+rVV10": [8.8, 9.5, 10.0], "optB88-vdW": [8.2, 9.0, 9.6], "RPBE": [7.4, 8.3, 9.0], "range": [1.6, 1.3, 1.1], "range_without_RPBE": [0.8, 0.6, 0.5]}}, "backward": {"rev-vdW-DF2_zero_point_change_to_the_top_eV": -0.05, "rev-vdW-DF2_prefactor_over_the_top_at_300_°C_per_s": "1.0e+13", "log10_rate_constant_per_s": {"rev-vdW-DF2": [-5.5, -2.2, 0.1], "r²SCAN+rVV10": [-7.5, -3.9, -1.3], "optB88-vdW": [-4.6, -1.5, 0.7], "RPBE": [-0.1, 2.2, 3.8], "range": [7.4, 6.1, 5.1], "range_without_RPBE": [2.9, 2.4, 2.0]}}, "from_the_gas": {"about": "Of an ideal gas that is trapped at every collision, and then either leaves or takes this step, on 15 sites a nm². It assumes a free way to where the path begins, which may be a ready hole in the layer, so the real chance may be orders of magnitude lower.", "collisions_per_site_and_s_at_10_Pa": [14000.0, 13000.0, 12000.0], "log10_chance_per_collision_if_the_way_in_is_free": {"rev-vdW-DF2": [0.0, 0.0, 0.0], "r²SCAN+rVV10": [0.0, 0.0, 0.0], "optB88-vdW": [0.0, 0.0, 0.0], "RPBE": [-1.1, -1.5, -1.9], "range": [1.1, 1.5, 1.9], "range_without_RPBE": [0.0, 0.0, 0.0]}}}, "in_rev-vdW-DF2": {"apart": {"N2H4*": "N to 1 Mo (×2)", "H*": "H to 2 Mo", "NH2NH*": "N to 2 Mo; N to 1 Mo"}, "along_the_path": {"before": {"eV_against_the_top_on_the_structures_mesh": -0.54, "parting_N1–H3_Å": 1.04, "bonded": "N to 1 Mo (×2)"}, "top": {"eV_against_the_top_on_the_structures_mesh": 0.0, "parting_N1–H3_Å": 1.32, "bonded": "N to 2 Mo; H to 1 Mo; N to 1 Mo"}, "after": {"eV_against_the_top_on_the_structures_mesh": -1.14, "parting_N1–H3_Å": 2.25, "bonded": "N to 2 Mo; H to 3 Mo; N to 1 Mo"}}, "at_the_top": {"bonds_to_the_slab_Å": {"N1–Mo(s)": [2.23, 2.54], "H3–Mo(s)": [2.03], "N4–Mo(s)": [2.27]}, "own_bonds_Å": {"N1–H2": 1.04, "N1–H3": 1.32, "N1–N4": 1.46, "N4–H5": 1.03, "N4–H6": 1.04}, "bader_charge_e": -0.35, "bader_charges_e": {"N1": -0.74, "H2": 0.36, "H3": 0.04, "N4": -0.76, "H5": 0.37, "H6": 0.37}, "work_function_eV": {"the_layer_alone": 3.55, "with_it": 3.27}, "wavenumbers_cm-1": "1171i 149 195 234 339 409 522 724 862 976 1053 1208 1258 1365 1527 3160 3217 3359", "to_the_nearest_spectators_Å": ["H2–H(l) 2.29", "N1–O(l) 3.16", "H3–O(l) 4.57"], "structure_Å": "N1 0.00 0.00 0.96; H2 -0.76 0.07 1.66; H3 -0.28 1.10 0.29; N4 1.30 0.31 1.56; H5 1.36 -0.14 2.48; H6 1.40 1.33 1.66; Mo(s) 0.02 0.31 -1.56; Mo(s) 0.15 -1.96 -0.11; Mo(s) 2.66 -0.41 -0.11; H(l) -2.96 -0.26 2.20; O(l) -0.83 -3.00 1.50; O(l) -2.93 4.58 1.61"}}, "notes": ["Some of the clean face's values are from a cell of another width."], "doubts": ["The barrier to getting through the layer from the gas has no estimate here, and may be what limits this step."], "run_times": ["a search for a fragment's layers with the learned potential PET-MAD (225 atoms): 10,186 s on 16 vCPUs (AMD EPYC).", "anneals by molecular dynamics, and relaxations with a learned potential, and not DFT (141 atoms): 88 s on one shared H100.", "relaxations with a learned potential, and not DFT (141 atoms): 3 s on one shared H100.", "rev-vdW-DF2 relaxation of a slab in our DFT code, 4 runs (141 atoms): 270 to 984 s each on 16 vCPUs (AMD EPYC).", "rev-vdW-DF2 single point on a slab in our DFT code, with a search for lower electronic states, 4 runs (141 to 147 atoms): 96 to 873 s each on 16 vCPUs (AMD EPYC, Intel Xeon).", "a search for a fragment's poses with the learned potential PET-MAD (105 atoms): 317 s on 16 vCPUs (Intel Xeon).", "a search for a step's saddles with the learned potential PET-MAD, 2 runs (105 to 147 atoms): 1,215 to 2,454 s each on 16 vCPUs (AMD EPYC, Intel Xeon).", "a search for a fragment's poses among spectators with the learned potential PET-MAD (147 atoms): 979 s on 16 vCPUs (AMD EPYC).", "rev-vdW-DF2 search for a saddle and its ends in our DFT code, with the learned potential PET-MAD choosing the steps (147 atoms): 1,827 s on 16 vCPUs (AMD EPYC).", "r²SCAN+rVV10 single point on a slab in our DFT code, with a search for lower electronic states, 2 runs (141 to 147 atoms): 347 to 990 s each on 16 vCPUs (AMD EPYC, Intel Xeon).", "optB88-vdW single point on a slab in our DFT code, with a search for lower electronic states, 2 runs (141 to 147 atoms): 126 to 267 s each on 16 vCPUs (AMD EPYC, Intel Xeon).", "RPBE single point on a slab in our DFT code, with a search for lower electronic states, 2 runs (141 to 147 atoms): 74 to 78 s each on 16 vCPUs (AMD EPYC).", "rev-vdW-DF2 force constants of an adsorbate by finite differences in our DFT code (147 atoms): 1,307 s on 16 vCPUs (AMD EPYC)."]}